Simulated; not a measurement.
{"formula": "ZrPdGa5", "space_group": "P4/mmm", "property": "relaxed structure and formation energy", "method": {"name": "r²SCAN", "program": "dft", "known_error": "On alloys and other crystals with few anions or none in our tests, it missed measured formation enthalpies by 0.05 eV per atom and volumes by 1.5% on average. Its competing phases and elements may have used any of our builds. Put on one zero, their energies agreed within 0.13 meV per atom in nine of ten, but about one magnetic run in fifty ended in another state."}, "notes": ["A learned potential took the relaxation's first steps, and DFT finished it. No distortion of lower symmetry was looked for, except any that an order of spins or orbitals brings, so the crystal may be unstable against one.", "The hull is built from a list of measured and predicted phases of these elements, in the same method. Most of those were relaxed by a learned potential and then loosely by DFT, which in a few left the potential's cell as it was.", "In our tests the cohesive energies of 22 transition metals missed by 0.4 eV per atom on average, and a compound carries its elements' errors in proportion.", "The states at the Fermi level are averaged over about 0.1 eV.", "A label such as Ga1 counts that element's sites, in the structure's order.", "The formation energy is relative to ω-Zr (lower in r²SCAN than its usual form), fcc Pd (ferromagnetic in r²SCAN, unlike the real metal; the moments lower that metal by about 10 meV per Pd atom) and α-Ga.", "Our list of phases has no other structure of this formula, so none was compared."], "structure": {"cell": {"a": 4.286, "c": 6.585}, "sites": [["Zr", "1a", 0, 0, 0], ["Pd", "1b", 0, 0, 0.5], ["Ga", "1c", 0.5, 0.5, 0], ["Ga", "4i", 0, 0.5, 0.289]], "relaxed_in": "r²SCAN", "before_relaxation": {"source": "a calculated one from the Alexandria database", "space_group": "P4/mmm", "cell": {"a": 4.325, "c": 6.65}, "sites": [["Zr", "1a", 0, 0, 0], ["Pd", "1b", 0, 0, 0.5], ["Ga", "1c", 0.5, 0.5, 0], ["Ga", "4i", 0, 0.5, 0.2891]]}}, "values": {"formation_energy_eV_per_atom": -0.446, "energy_above_hull_meV_per_atom": 47, "cohesive_energy_eV_per_atom": 3.87, "band_gap_eV": 0.0, "states_at_fermi_level_per_eV_per_atom": 0.35, "unenhanced_sommerfeld_coefficient_mJ_per_K2_per_mol_of_atoms": 0.84, "density_g_per_cm3": 7.5, "volume_Å3_per_atom": 17.28, "magnetic_order": "none", "dimensions_of_bonding": 3, "is_polar": false, "nearest_neighbours_Å": {"Pd–Ga": 2.55, "Ga–Ga": 2.78, "Zr–Ga": 2.87}, "neighbours": {"Zr": "12 Ga (8 at 2.87 and 4 at 3.03 Å) and 2 Pd at 3.29 Å", "Pd": "8 Ga at 2.55 Å and 2 Zr at 3.29 Å", "Ga1": "8 Ga at 2.87 Å and 4 Zr at 3.03 Å [cuboctahedron]", "Ga2": "2 Pd at 2.55 Å, 7 Ga (1 at 2.78, 2 at 2.87 and 4 at 3.03 Å) and 2 Zr at 2.87 Å"}, "lowest_mixture_of_other_formulas": [{"formula": "ZrGa3", "space_group": "I4/mmm", "share_of_atoms": 0.571, "formation_energy_eV_per_atom": -0.521, "structure_is_from": "the Materials Project"}, {"formula": "Pd3Ga7", "space_group": "Im-3m", "share_of_atoms": 0.286, "formation_energy_eV_per_atom": -0.418, "structure_is_from": "the Materials Project"}, {"formula": "Pd2Ga3", "space_group": "P-3m1", "share_of_atoms": 0.143, "formation_energy_eV_per_atom": -0.538, "structure_is_by_analogy": true}], "energy_above_that_mixture_meV_per_atom": 47}, "notes_on_the_results": {"notes": ["No lower state came from starting with parallel or opposed spins."]}, "run_times": {"relaxation_and_ground_state": ["The learned potential PET-MAD, first guess at the structure, which DFT may not use (7 atoms): 13 s on 4 vCPUs (Intel Xeon).", "r²SCAN single point, 9 runs: from 6 s (7 atoms, 256 k-points, light settings) to 24 s (14 atoms, 128 k-points, spin-polarised, light settings) on 4 vCPUs, summing to 2.0 min.", "r²SCAN relaxation (7 atoms, 288 k-points, 5 steps): 17 s on 4 vCPUs (AMD EPYC).", "r²SCAN relaxation (7 atoms, 720 k-points, 4 steps): 11 s on 16 vCPUs (AMD EPYC).", "r²SCAN single point with band energies (7 atoms, 384 k-points, bands at 186 k-points): 15 s on 4 vCPUs (AMD EPYC).", "Together these used 14 vCPU-minutes."]}}